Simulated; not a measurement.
{"formula": "Sr2Al2SiO7", "space_group": "P2_1", "property": "piezoelectric response", "method": {"name": "r²SCAN, from the Berry phases and stresses of strained cells, the Born charges and the vibrations at Γ, at 0 K", "program": "dft", "known_error": "In our tests of r²SCAN on three crystals like wurtzite, d₃₃ was 2 to 20% from the measured one, and a soft crystal's coefficients, or those whose electrons' and atoms' parts largely cancel, can be much further off."}, "notes": ["The coefficients are the independent ones of one domain, in Voigt's notation, with x along a and y in the plane of a and b. e is for a held strain, and d for a free crystal. Both change sign in the inverted crystal.", "The remaining notes are on the crystal's structure and ground state.", "The gap in r²SCAN is typically 20 to 30% too narrow, by our tests."], "structure": {"cell": {"a": 5.268, "b": 7.836, "c": 7.846, "beta": 89.62}, "sites": [["Sr", "2a", 0.0042, 0, 0.0976], ["Sr", "2a", 0.0164, 0.6779, 0.4224], ["Al", "2a", 0.4669, 0.4763, 0.6074], ["Al", "2a", 0.499, 0.3344, 0.2466], ["Si", "2a", 0.4571, 0.1924, 0.8915], ["O", "2a", 0.2077, 0.9774, 0.388], ["O", "2a", 0.2392, 0.6932, 0.1045], ["O", "2a", 0.3141, 0.6655, 0.6788], ["O", "2a", 0.3186, 0.42, 0.4139], ["O", "2a", 0.3196, 0.2529, 0.0718], ["O", "2a", 0.3274, 0.0066, 0.8467], ["O", "2a", 0.3386, 0.3222, 0.7499]], "relaxed_in": "r²SCAN", "starting_structure": "a calculated one from the Materials Project"}, "values": {"largest_longitudinal_e_C_per_m2": 0.16, "largest_longitudinal_d_pC_per_N": 1.7, "largest_shear_d_pC_per_N": 5.1, "size_of_hydrostatic_d_pC_per_N": 0.4, "largest_longitudinal_g_mV_m_per_N": 25.3, "largest_thickness_coupling_k2_percent": 0.2, "largest_shear_thickness_coupling_k2_percent": 1.4, "largest_clamped_film_e31f_C_per_m2": 0.27, "largest_harvesting_figure_GPa": 1.0, "e_C_per_m2": {"e14": -0.04, "e16": 0.0, "e21": 0.04, "e22": 0.05, "e23": 0.03, "e25": 0.2, "e34": -0.04, "e36": 0.23}, "d_pC_per_N": {"d14": -0.5, "d16": 0.0, "d21": 0.2, "d22": 0.3, "d23": -0.1, "d25": 4.2, "d34": -0.7, "d36": 5.0}, "elastic_constants_GPa": {"C11": 162, "C12": 61.9, "C13": 60.8, "C22": 200, "C23": 77.2, "C33": 198, "C44": 72.8, "C55": 47.7, "C66": 46.7, "C15": -0.5, "C25": -1.7, "C35": 1.5, "C46": 0.7}}, "ground_state": {"method": "r²SCAN", "program": "dft", "energy_above_hull_meV_per_atom": 0, "magnetic_order": "none"}, "notes_on_the_results": {"notes": ["The longitudinal e is largest in size along (x, y, z) = (0.61, 0.61, 0.52), at +0.16 C/m². Of that, +0.04 comes from the electrons with the atoms held, and +0.12 from the atoms' shifts, to which the vibration at 129 cm⁻¹ (73% Sr and 16% O, by kinetic energy) gives +0.06.", "A plate's most nearly longitudinal thickness vibration has a coupling k² of up to 0.2%, with the plate's normal along (x, y, z) = (0.67, 0.57, 0.47). Along it, the static permittivity with the cell held is 7.3, and the stiffness against stretching is 173 GPa. A shear thickness vibration's k² is up to 1.4%, with the normal along (x, y, z) = (0.04, 0.71, 0.70). Its motion is along (x, y, z) = (1.00, 0.04, −0.08), with an e of 0.22 C/m² in size and a stiffness at zero field of 47.1 GPa. The static permittivity along that normal is 8.1.", "In a film that its substrate holds in the plane, the transverse coefficient e₃₁,f, which is the charge on its faces for a stretch in the plane, is up to 0.27 C/m² in size, with the film's normal along (x, y, z) = (−0.42, 0.38, 0.83). With that normal, e₃₁,f is +0.27 C/m² for a stretch along (x, y, z) = (0.74, 0.66, 0.07), against −0.02 for one across that. Of the +0.27, +0.05 comes from the electrons with the atoms held, and +0.22 from the atoms' shifts, to which the vibration at 107 cm⁻¹ (76% Sr and 21% O, by kinetic energy) gives +0.13. The harvesting figure e₃₁,f²/ε is up to 1.0 GPa, with the normal along (x, y, z) = (−0.45, 0.39, 0.80), where the film's relative permittivity is 7.9.", "In size, the largest longitudinal d is 1.7 pC/N, along (x, y, z) = (−0.56, −0.56, 0.62). The largest voltage coefficient g of a plate with electrodes on its faces, which is d over the free crystal's permittivity, both along its normal, is 25.3 mV m/N, along (x, y, z) = (−0.56, −0.56, 0.60). The largest shear coefficient of any cut is 5.1 pC/N in size, with the field along (x, y, z) = (0.08, 0.00, 1.00), and the shear in the plane normal to the field. The hydrostatic coefficient, which is the polarisation that an equal pressure on all sides gives, is 0.4 pC/N in size. For a field along the polar axis, in whichever sense gives the larger result, the least of the three principal strain coefficients is −2.0 pC/N."]}, "run_times": {"this_property": ["r²SCAN DFPT Γ-point phonons, permittivity and Born charges with their ground state (24 atoms, 24 k-points, further k-points of its own for the field's response): 76 s on 16 vCPUs (AMD EPYC).", "r²SCAN single point with Berry-phase polarisation, 9 runs (24 atoms, 80 k-points): 7 to 17 s each on 16 vCPUs (AMD EPYC), summing to 1.8 min.", "Together these used 49 vCPU-minutes."]}}